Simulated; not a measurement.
{"formula": "SrCaAu2Sb2", "space_group": "P-3m1", "property": "optical response and colour of a metal", "method": {"name": "r²SCAN+rVV10", "program": "dft", "known_error": "In our tests on 21 metals, its reflectance near 633 nm missed the measured one by 4 percentage points in the median, but by 19 to 28 in copper, TiN and AuAl₂, and in an earlier test by 38 in VN."}, "notes": ["The spectrum is that of independent particles, without local fields or spin–orbit coupling. The free electrons' damping isn't calculated, but taken as 0.1 eV. The transitions between bands are smeared by 0.1 eV, and their lifetimes, which would smooth peaks and dips, are left out.", "A reflectance is a flat surface's at normal incidence, and the colour is that of its mirror reflection in daylight. They and ε are means over polarisations. The film is free-standing and has that mean ε, and the sunlight is AM1.5G. The sphere is far smaller than the wavelength, and a value for a range is a mean over photon energy.", "r²SCAN+rVV10 puts the filled d bands of Au too high, so any transitions from them begin too low, in a true metal by some tenths of an eV."], "caution": "Some of these results are doubtful; see the notes after them.", "values": {"unscreened_plasma_energy_of_free_electrons_eV": null, "polarisation_of_plasmon_and_onset": "none, as they are those of the mean ε", "lowest_plasmon_eV": null, "interband_onset_eV": null, "reflectance_percent": {"450 nm": 50, "550 nm": 52, "633 nm": 50, "650 nm": 50}, "permittivity_at_633_nm": {"ε1": 16, "ε2": 21}, "interband_ε2": {"0.5 eV": 11, "0.75 eV": 9.0, "1 eV": 7.3, "1.25 eV": 6.2, "1.5 eV": 6.9, "2 eV": 21, "3 eV": 13, "5 eV": 6.4}, "colour_CIELAB": {"L*": 77, "a*": -2, "b*": 1, "C*": 3}, "sunlight_absorbed_by_an_opaque_piece_percent": 54, "daylight_through_a_10_nm_film_percent": 19, "width_of_hyperbolic_range_eV": 0.0, "absorption_of_a_small_sphere_in_water_um2_per_um3": {"400 to 700 nm": 13, "700 to 1350 nm": 2.1}, "mean_interband_ε2_from_800_to_2500_nm": 7.8}, "structure": {"cell": {"a": 4.665, "c": 8.383}, "sites": [["Sr", "1a", 0, 0, 0], ["Ca", "1b", 0, 0, 0.5], ["Au", "2d", "1/3", "2/3", 0.2746], ["Sb", "2d", "1/3", "2/3", 0.7451]], "relaxed_in": "r²SCAN+rVV10", "starting_structure": "a calculated one from the Open Quantum Materials Database"}, "ground_state": {"method": "r²SCAN+rVV10", "program": "dft", "energy_above_hull_meV_per_atom": 2, "magnetic_order": "none"}, "notes_on_the_results": {"notes": ["In this method it is a semimetal, whose few free carriers depend on how the Fermi level is smeared. Their plasma energy comes out about 1.3 eV (1.6 across c and 0.4 along c), which is too rough to count as a value, and the plasmon gets none either.", "Up to 8 eV, the mean ε₂ of the transitions between bands has a local peak of 22 at 2.3 eV. It is already over 1 at 0.3 eV, the lowest energy that is looked at, so no onset is given.", "At 633 nm, depending on the polarisation, it reflects 49% across c and 53% along c, a contrast of 4 points.", "The absorption of a small sphere of it in water has no strong, clear peak between 0.5 and 5 eV, but rises to 61 μm² per μm³ by 5 eV. The sphere's plasmon needs ε₁ near −3.5 and a small ε₂.", "From 4.11 eV to 7.25 eV, ε₁ is negative for one polarisation and positive for another, and that is the widest of several such stretches. But to count as hyperbolic it has to be larger in size than ε₂ in both, and no such range is 0.05 eV wide. Within that stretch it comes nearest at 4.72 eV, where ε is −3.3 + 7.9i across c and 2.9 + 4.2i along c."]}, "run_times": {"this_property": ["r²SCAN+rVV10 single point with independent-particle optics (6 atoms, 450 k-points, 100 bands, k·p interpolation between the k-points): 85 s on 4 vCPUs (AMD EPYC)."]}}